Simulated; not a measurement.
{"formula": "HfCo2SiB", "space_group": "I4mm", "property": "Bader charges", "method": {"name": "r²SCAN, with Bader's analysis of the density", "program": "our DFT code", "known_error": "In our tests on over 100 crystals, our DFT code's and VASP's mean charges of an element differed by 0.01 e in the median, and by about 0.3 e at most, in perchlorates, where our DFT code's match a calculation with all the electrons."}, "notes": ["A Bader charge is not an oxidation state: in a salt it's usually smaller, and in an alloy it also counts how the atoms share the space.", "Our own script averages the atoms' charges, and gives any maximum of the density on a bond between two like atoms of a non-metal or metalloid to those atoms.", "Electrons between the atoms, as in an electride, count as an atom's unless the density has a maximum there.", "The values leave out spin–orbit coupling.", "The remaining notes are on the crystal's structure and ground state.", "r²SCAN puts the magnetic metals Cr, Fe and Co too low in energy beside many of their compounds, so one that has been made can seem unstable, most of all where that element is among its competing phases."], "structure": {"cell": {"a": 3.581, "c": 8.963}, "sites": [["Hf", "2a", 0, 0, 0], ["Co", "4b", 0, 0.5, 0.2308], ["Si", "2a", 0, 0, 0.3762], ["B", "2a", 0, 0, 0.6147]], "relaxed_in": "r²SCAN", "starting_structure": "a calculated one from the Open Quantum Materials Database"}, "values": {"mean_charges_e": {"Hf": 1.8, "Co": -0.49, "Si": 0.0, "B": -0.82}, "mean_basin_volumes_Å3": {"Hf": 12.3, "Co": 11.6, "Si": 12.3, "B": 9.8}}, "ground_state": {"method": "r²SCAN", "program": "our DFT code", "energy_above_hull_meV_per_atom": 68, "magnetic_order": "none"}, "run_times": {"this_property": ["Our DFT code, r²SCAN single point with Bader charges (5 atoms, 1,600 k-points): 26 s on 4 vCPUs (AMD EPYC)."]}}